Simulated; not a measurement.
{"formula": "Sc4Si2C", "space_group": "C2/m", "property": "plasma frequency and Fermi velocity", "method": {"name": "r²SCAN", "program": "The DFT code and BoltzTraP2 26.3.1", "known_error": "In our tests on 28 metals, its plasma frequencies missed the measured ones by 13% in the median and were mostly too high, most of all in the magnets Fe and FeSn, at 1.7 and 2.6 times the measured."}, "notes": ["BoltzTraP2 interpolated the bands from 1224 irreducible k-points. The sums over the Fermi surface are at 300 K, without spin–orbit coupling. The plasma frequency is Drude's, unscreened. All electrons are taken to have one mean free path λ, which isn't calculated. Correlations that make electrons heavier are left out.", "These are the figures of the magnetic order that is given, and can change much with that order."], "caution": "The crystal's structure or ground state is in some doubt; see the notes after the results.", "values": {"plasma_frequency_eV": 2.48, "rms_fermi_velocity_1e5_m_per_s": 3.16, "resistivity_times_mean_free_path_1e-16_ohm_m2": 27.6, "lowest_plasma_frequency_eV": 2.02, "highest_plasma_frequency_eV": 2.98, "resistivity_times_mean_free_path_along_best_axis_1e-16_ohm_m2": 20.2, "resistivity_times_mean_free_path_along_worst_axis_1e-16_ohm_m2": 41.8, "spin_polarisation_of_current_percent": 59}, "structure": {"cell": {"a": 10.645, "b": 3.646, "c": 7.596, "beta": 123.92}, "sites": [["Sc", "4i", 0.0844, 0, 0.3461], ["Sc", "4i", 0.341, 0, 0.9302], ["Si", "4i", 0.3763, 0, 0.3449], ["C", "2a", 0, 0, 0]], "relaxed_in": "r²SCAN", "starting_structure": "a calculated one from the Alexandria database"}, "ground_state": {"method": "r²SCAN", "program": "dft", "energy_above_hull_meV_per_atom": 96, "magnetic_order": "ferromagnetic", "kind_of_order_is_decided_in_this_method": false}, "notes_on_the_results": {"notes": ["The plasma frequency is 2.98 eV along b, 2.35 at 7° from c and 2.02 at 7° from the normal to the bc plane, with a root mean square of 2.48.", "The resistivity times λ is 20.2 × 10⁻¹⁶ Ω m² along b, 28.4 at 7° from c and 41.8 at 7° from the normal to the bc plane, with a harmonic mean of 27.6.", "The mean plasma frequency is 2.21 eV for the majority spin and 1.12 eV for the minority spin, which add in squares. In these sums the two spins have 0.28 and 0.13 states per eV and atom, with root-mean-square velocities of 3.43 and 2.50 × 10⁵ m/s. With one relaxation time, the current's spin polarisation is 59%, in favour of the majority spin.", "The remaining notes are on the crystal's structure and ground state.", "DFT often gives a metal weak moments that the real one lacks, so this one's may not be real."]}, "run_times": {"this_property": ["r²SCAN single point with band energies, 5 runs (7 atoms, 756 k-points, spin-polarised): from 12 s (bands at 182 k-points) to 51 s (bands at 1,224 k-points) on 16 vCPUs, summing to 2.6 min.", "BoltzTraP2, band interpolation and Boltzmann transport, 3 runs (7 atoms, 9 bands): from 4 s (182 irreducible k-points) to 8 s (1,224 irreducible k-points) on 4 vCPUs (AMD EPYC), summing to 16 s.", "Together these used 42 vCPU-minutes."]}}